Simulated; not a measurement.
{"formula": "ZnWO4", "space_group": "P2/c", "property": "a calculation that gave no result", "of": "the volume at which its energy is least, and the bulk modulus", "method": {"name": "AFQMC on the volume, starting from the crystal as relaxed in r²SCAN", "program": "Our DFT code; VASP 6.6.1", "in_general": "Auxiliary-field quantum Monte Carlo (AFQMC), without a constraint, in a supercell of up to 168 electrons, carried to the infinite crystal by Hartree–Fock and the random-phase approximation (RPA). It takes three volumes, without vibrations. For twelve simple crystals its volumes lay 0.9% above the measurements in Goldzak et al. (2022) on average, and r²SCAN's 1.2%. Its bulk moduli missed by 2% (at most 8%), and r²SCAN's by 3%. Our DFT code does the random walk, with harder atomic datasets than a ground state's, at their own cutoff. VASP gives Hartree–Fock and the RPA. Our own scripts choose the supercells, extrapolate in the basis and the k-mesh, and add the parts."}, "notes": ["Its times may leave out other runs that it had begun."], "structure": {"cell": {"a": 4.675, "b": 5.725, "c": 4.912, "beta": 90.57}, "sites": [["Zn", "2e", 0, 0.1797, 0.25], ["W", "2f", 0.5, 0.683, 0.25], ["O", "4g", 0.2438, 0.124, 0.5969], ["O", "4g", 0.2832, 0.394, 0.0635]], "relaxed_in": "r²SCAN", "starting_structure": "a measured one from the Crystallography Open Database"}, "notes_on_the_results": {"notes": ["Its electrons did not reach self-consistency in Hartree–Fock, or in PBEsol, which gives that its first guess."]}, "run_times": {"this_calculation": ["Our DFT code, PBEsol ground state (12 atoms, 3×3×3 k-mesh): 5 s on 4 vCPUs (Intel Xeon).", "Our DFT code, r²SCAN relaxation in a fixed cell, 7 runs (12 atoms, 300 k-points): from 12 s (2 steps) to 2.3 min (7 steps) on 16 vCPUs, summing to 7.4 min."]}}